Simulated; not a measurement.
{"formula": "Sc6P5Se", "space_group": "C2/m", "property": "electric field gradients and quadrupole couplings", "method": {"name": "r²SCAN", "program": "dft", "known_error": "In our tests on 74 crystals, 83 quadrupole couplings of various elements lay typically 10% from the measured ones, and within 25% four times in five, though small ones can be far off."}, "notes": ["The gradients are for atoms at rest. Vzz is the tensor's principal value of largest size. A coupling is the size of eQVzz/h, for the isotope's tabulated quadrupole moment Q (Stone, IAEA, INDC(NDS)-0833, 2021). A site's number counts its element's sites in the structure's order."], "caution": "Some of these results are doubtful; see the notes after them.", "values": {"sites": {"Sc1": {"Vzz_1e21_V_per_m2": 0.98, "asymmetry": 0.07, "Vzz_axis": "along its bonds to P and Se", "isotope": "45Sc", "quadrupole_coupling_size_MHz": 5.22, "highest_NQR_line_MHz": 1.12}, "Sc2": {"Vzz_1e21_V_per_m2": 1.05, "asymmetry": 0.04, "Vzz_axis": "along its bonds to P and Se", "isotope": "45Sc", "quadrupole_coupling_size_MHz": 5.59, "highest_NQR_line_MHz": 1.2}, "P1": {"Vzz_1e21_V_per_m2": -1.17, "asymmetry": 0.01}, "P2": {"Vzz_1e21_V_per_m2": 0.56, "asymmetry": 0.09}, "P3": {"Vzz_1e21_V_per_m2": -0.03}, "Se": {"Vzz_1e21_V_per_m2": -0.19, "asymmetry": 0.59}}}, "structure": {"cell": {"a": 6.541, "b": 11.323, "c": 6.541, "beta": 109.45}, "sites": [["Sc", "4i", 0.2416, 0, 0.7553], ["Sc", "8j", 0.2429, 0.1719, 0.2443], ["P", "2a", 0, 0, 0], ["P", "4g", 0, 0.336, 0], ["P", "4h", 0, 0.1671, 0.5], ["Se", "2d", 0, 0.5, 0.5]], "relaxed_in": "r²SCAN", "starting_structure": "a calculated one from the Alexandria database"}, "ground_state": {"method": "r²SCAN", "program": "dft", "energy_above_hull_meV_per_atom": 0, "magnetic_order": "none"}, "notes_on_the_results": {"notes": ["At P1, P2, P3 and Se, a coarser mesh of k-points may change the gradient by up to a quarter, or by 0.04 × 10²¹ V/m² where it is small.", "At P3 the asymmetry comes out as 0.46. Only Vzz is given as a value, and it shows only that the gradient is near zero, since in a metal so small a one may be mostly the k-mesh's noise."]}, "run_times": {"this_property": ["r²SCAN single point with electric field gradients, 2 runs (12 atoms): 13 s (448 k-points) and 17 s (768 k-points) on 16 vCPUs (AMD EPYC)."]}}